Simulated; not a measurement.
{"title": "HBr splitting its H–Br bond, from starts over Ga and N, on bare GaN(10-10)", "sort": "an etchant's dissociation", "process": "chemical etching, by neutral molecules or atoms in a vacuum, with no ions, light or solvent", "equation": "the surface + HBr(g) → Br (on 1 Ga) + H (on 1 N)", "notation": "A star marks an atom that is bound to the rest of the solid, a dot a dangling bond, and (g) one molecule or atom in the gas.", "surface": "bare GaN(10-10).", "molecules": ["HBr, hydrogen bromide"], "series": [{"series": "A molecule parts over two of the surface's atoms (the proton's relay: none; the surface: bare GaN(10-10); the atoms to which its halves are drawn: Ga and N)", "what_changes": "the etchant", "here": "HBr"}, {"series": "A molecule parts over two of the surface's atoms (the etchant: HBr; the proton's relay: none; the atoms to which its halves are drawn: a cation and N)", "what_changes": "the surface and its site", "here": "bare GaN(10-10); Ga and N"}, {"series": "A molecule parts over two of the surface's atoms (the etchant: HBr; the proton's relay: none; the surface: bare GaN(10-10); the atoms to which its halves are drawn: Ga and N; the earlier steps' gas: HBr)", "what_changes": "the number of earlier steps on that atom", "here": "0"}], "method": {"slab": "The slab was cut from the bulk crystal, with 4 bilayers and a bare, relaxed back. The lowest 2 are held. For this record DFT relaxed all but the 48 held atoms of the slab's 96 (Ga₄₈N₄₈), in a periodic cell of 10.85 by 10.35 Å at 118° (0.99 nm²) that is 25 Å high. The cell's sides and the held atoms' places were set beforehand, with our DFT code, another plane-wave PAW code.", "dft": "Plane-wave PAW DFT in VASP 6.6.1, with a cutoff of 500 eV, the Γ point alone, Gaussian smearing of 0.01 eV and a dipole correction. Each gas is one molecule in a box, at the same cutoff. The PAW datasets are VASP's Br_GW, Ga_d, H_GW and N_GW_new, whose projectors are applied in real space on slabs. Structures were converged on r²SCAN+rVV10's own forces, to 0.03 eV/Å unless a doubt says otherwise, by our optimiser, in which a learned potential only chooses the next point. Each energy is then a single point from a fresh start, with its total moment held at a whole number. Where a closed shell on a slab had orbitals that polarise easily, or a narrow gap, a start with opposed moments was tried too, and a triplet if that won, if the gap was narrow or, in r²SCAN+rVV10, if one atom had filled and empty levels close together. A molecule with a small gap was tried at other total moments. Other methods began from r²SCAN+rVV10's moments, and on a slab kept an open shell's total. The lowest state is given, and that search can miss a lower one. The values in HSE06-D3(BJ), rev-vdW-DF2 and RPBE are such single points on r²SCAN+rVV10's structures, and not those methods' own minima or saddles. RPBE has no dispersion term, so can put a state that dispersion binds, as it does a large adsorbed molecule, far too high. Short launches in RPBE start each run, seed its spins, and print the charges of r²SCAN+rVV10's orbitals, which they then hold still. Their energies and forces, of which VASP can warn, aren't used. HSE06's exact exchange is on VASP's coarser grid (PRECFOCK = Fast), which by an estimate puts about 1% of such cases off by 0.02 to 0.05 eV, or over 10% of a small value.", "search": "Paths were searched with the potential PET-MAD (PET-MAD-S 1.6, learned from r²SCAN without spin), with D3(BJ) added. From 4 choices of reacting atoms it relaxed 80 poses with the bonds half made, tried to climb from 4 of them to saddles, and drove the bonds from 10 other starts, and found 10 paths, repeats included. The choices were of these sorts: over two bonded atoms; over two atoms that aren't bonded. One of the lowest paths was then tried in DFT. A lower path, or another reaction altogether, may exist. Any barrier between the gas and the path's start wasn't searched for in DFT. Beside those counts, a second search from 24 new starts, with another learned potential, offered DFT no further path.", "zero_point_terms": "They are harmonic, from the vibrations of 10 atoms at and around the reacting bonds, with all the others held. DFT's are from central differences of 0.03 Å, which soften the turning of an X–H, so that a free H₂'s or HF's reads up to about 200i cm⁻¹. "}, "known_errors": ["This sort of step hasn't been checked against measurements. Where 17 saddles from the same search were set against experiments, mostly for small molecules on silicon and metals, r²SCAN+rVV10's energy from the gas was off by 0.38 eV on average (70% of their mean size), and too low in 16. These checks, and any counts of repeated searches, are from calculations in our DFT code, another code. The quickest 26 of 28 steps that were searched afresh in both codes had the same sort of outcome, though in one a search found only a part of the path. Their r²SCAN+rVV10 barriers and other energies differed by a mean 0.018 eV (under 2%), and by at most 0.05 eV but for two reaction energies (0.13 and 0.28 eV), whose searches probably found different products. The other 2 weren't compared.", "In a random 44 steps with a whole barrier, a harder search from another seed moved that by a mean 0.04 eV (3%), and lowered no highest saddle by over 0.05 eV, but in two it found only a barrier 0.3 or 0.5 eV (5 or 48%) higher. Of eight with a partial or stray path, it lowered one by 1.05 eV (75% of those barriers' mean). Of 11 with no barrier, it gave a saddle in one. ", "Energies are electronic ones, extrapolated to no smearing, with no zero-point, thermal or entropy terms and no spin–orbit coupling. They hold for this slab and coverage, and the slab's size wasn't varied for this case."], "reacting_bonds": {"mechanism_searched": "The molecule's Br is drawn towards Ga, but may end elsewhere. Its H is drawn towards N, but may end elsewhere.", "site_and_mechanism": "over two atoms that aren't bonded", "bonds_to_break": ["Br97–H98"], "pairs_that_the_search_drew_together": ["Ga85–Br97", "N93–H98"]}, "outcome": "No barrier was found along this path. DFT followed it downhill to the reacted state. It starts 0.30 eV below the reactants apart, with the gas's nearest atom 2.7 Å from one of the surface's.", "values": [{"quantity": "barrier from the path's start to its end", "definition": "No saddle was found, in r²SCAN+rVV10. The other methods didn't test that.", "eV": {"r²SCAN+rVV10": 0.0}}, {"quantity": "reaction energy", "definition": "The energy of the path's end less that of the reactants apart. It's negative where the step releases energy. The product is the minimum in which this path ends, and may not be the lowest.", "eV": {"r²SCAN+rVV10": -3.3, "HSE06-D3(BJ)": -3.42, "rev-vdW-DF2": -3.04, "RPBE": -2.6}, "agreement": "The slab's 3 methods with dispersion agree on the sign, and span 0.38 eV, or 12% of r²SCAN+rVV10's value. RPBE, without dispersion, has the same sign as r²SCAN+rVV10.", "zero_point_term_to_add_eV": {"r²SCAN+rVV10": 0.17}}], "notes": ["A separate search over sites and conformers found no product of this equation alone that lies more than 0.05 eV below this path's."], "states": {"about": "All of these are r²SCAN+rVV10's, unless a key names another method. An atom's number is its place in the cell, and a bonded neighbour is any atom within about 1.3 times the sum of the covalent radii, which at a saddle can be a mere contact. Energies count from the surface before the step, with any arriving gas far away. Stiff vibrations are the harmonic ones above 1300 cm⁻¹, of the atoms around the reacting bonds alone. A slab's gap and edges are those of the whole thin slab at its k-points, surface states and underside included, so they aren't the material's own. Where a molecule has no bound empty level, its LUMO is a state of its box. The dipole is the whole cell's, and is positive where its positive end is on top. Bader's charges are from VASP's smooth valence density, in basins that critic2 found, and in tests lay up to 0.23 e from those of our DFT code (about 6% of Si's, and 10% of H's). ", "in_order": [{"state": "the surface before the step", "is": "a minimum", "bonded_neighbours_Å": {"Ga85": "N91 1.81, N79 1.90, N81 1.90", "N93": "Ga87 1.81, Ga76 1.89, Ga78 1.89"}, "bader_charges_e": {"Ga85": 1.5, "N93": -1.53}, "gap_eV": {"r²SCAN+rVV10": 1.92, "HSE06-D3(BJ)": 2.82}, "band_edges_from_the_vacuum_eV": {"r²SCAN+rVV10": {"highest_filled": -5.88, "lowest_empty": -3.96}, "HSE06-D3(BJ)": {"highest_filled": -6.32, "lowest_empty": -3.5}}, "dipole_e_Å": -0.02}, {"state": "the arriving gas", "is": "a molecule of HBr", "lengths_Å": {"Br97–H98": 1.42}, "stiff_vibrations_per_cm": [2650], "bonded_neighbours_Å": {"Br97": "H98 1.42", "H98": "Br97 1.42"}, "bader_charges_e": {"Br97": -0.13, "H98": 0.13}, "homo_lumo_gap_eV": {"r²SCAN+rVV10": 6.77, "HSE06-D3(BJ)": 7.31}}, {"state": "the path's start", "is": "no minimum, but the point from which DFT's free relaxation began, as the potential's search placed it", "energy_eV": -0.3, "lengths_Å": {"Br97–H98": 1.43, "Ga85–Br97": 4.23, "N93–H98": 2.68}}, {"state": "the path's end", "is": "a minimum", "energy_eV": -3.3, "lengths_Å": {"Br97–H98": 3.03, "Ga85–Br97": 4.14, "N93–H98": 1.02}, "stiff_vibrations_per_cm": [3429], "bonded_neighbours_Å": {"Ga85": "N91 1.82, N81 1.89, N79 1.90", "N93": "H98 1.02, Ga76 1.94, Ga78 1.94, Ga87 1.95", "Br97": "Ga87 2.32", "H98": "N93 1.02"}, "bader_charges_e": {"Ga85": 1.51, "N93": -1.52, "Br97": -0.57, "H98": 0.44, "sum over the atoms from the gas": -0.12}, "gap_eV": {"r²SCAN+rVV10": 1.99, "HSE06-D3(BJ)": 2.89}, "dipole_e_Å": -0.25, "other_bonds_since_the_reactants": "Ga87–Br97 formed"}]}, "structures": {"about": "Positions in Å of the reacting groups and the atoms that hold them, with the vacuum along +z. The minima and saddles are r²SCAN+rVV10's. The slab is periodic in its plane, so two bonded atoms may be printed a cell apart.", "the path's start": "Ga76 -2.14 10.60 14.34; Ga78 0.64 12.11 14.36; N79 -3.39 6.25 14.26; N81 -0.60 7.76 14.26; Ga85 -2.39 7.73 14.91; Ga87 0.40 9.24 14.91; N91 -3.25 9.31 15.15; N93 -0.46 10.82 15.19; Br97 -1.41 9.27 18.73; H98 -1.34 10.20 17.65", "the path's end": "Ga76 -2.18 10.58 14.28; Ga78 0.69 12.14 14.28; N79 -3.39 6.25 14.26; N81 -0.59 7.79 14.25; Ga85 -2.37 7.72 14.90; Ga87 0.49 9.10 15.20; N91 -3.24 9.31 15.15; N93 -0.45 10.81 15.10; Br97 0.72 8.70 17.47; H98 -0.58 11.06 16.09"}, "run_times": ["search for the step's paths with the learned potential PET-MAD and D3(BJ) (98 atoms): 299 s on 16 vCPUs (AMD EPYC).", "starts for a second search with the learned potential PET-MAD and D3(BJ) (98 atoms): 181 s on 8 vCPUs (AMD EPYC).", "searches for saddles and their ends with a learned potential, and not DFT (98 atoms): 5 s on one shared H100.", "r²SCAN+rVV10 relaxation in VASP, with the learned potential PET-MAD choosing the steps, 3 runs (96 to 98 atoms): 570 to 1,180 s each on 16 vCPUs (AMD EPYC).", "r²SCAN+rVV10 single point in VASP, after a rough start in RPBE, 5 runs (96 to 98 atoms): 285 to 366 s each on 32 vCPUs (AMD EPYC, Intel Xeon).", "r²SCAN+rVV10 relaxation of a molecule in VASP, with the learned potential PET-MAD choosing the steps (2 atoms): 61 s on 8 vCPUs (AMD EPYC).", "r²SCAN+rVV10 single point of a molecule in VASP, after a rough start in RPBE (2 atoms): 95 s on 8 vCPUs (AMD EPYC).", "r²SCAN+rVV10 search for saddles and their ends in VASP, with the learned potential PET-MAD choosing the steps (98 atoms): 2,793 s on 32 vCPUs (AMD EPYC).", "search for the lowest product with the learned potential PET-MAD and D3(BJ) (98 atoms): 213 s on 16 vCPUs (AMD EPYC).", "rev-vdW-DF2 single point of a molecule in VASP, after a rough start in RPBE (2 atoms): 32 s on 8 vCPUs (AMD EPYC).", "RPBE single point of a molecule in VASP, after a rough start in RPBE (2 atoms): 15 s on 8 vCPUs (AMD EPYC).", "HSE06-D3(BJ) single point of a molecule in VASP, after a rough start in RPBE (2 atoms): 23 s on 8 vCPUs (AMD EPYC).", "rev-vdW-DF2 single point in VASP, after a rough start in RPBE, 2 runs (96 to 98 atoms): 319 to 582 s each on 16 vCPUs (AMD EPYC, Intel Xeon).", "RPBE single point in VASP, after a rough start in RPBE, 2 runs (96 to 98 atoms): 263 to 303 s each on 16 vCPUs (AMD EPYC, Intel Xeon).", "HSE06-D3(BJ) single point in VASP, after a rough start in RPBE, 2 runs (96 to 98 atoms): 389 to 847 s each on 32 vCPUs (AMD EPYC).", "r²SCAN+rVV10 force constants by finite differences in VASP, 2 runs (96 to 98 atoms): 4,299 to 6,276 s each on 32 vCPUs (AMD EPYC).", "r²SCAN+rVV10 force constants by finite differences in VASP (2 atoms): 238 s on 8 vCPUs (AMD EPYC)."]}